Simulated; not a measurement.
{"formula": "Na2PtH8", "space_group": "C2/m", "property": "orbital make-up of the electronic states", "method": {"name": "r²SCAN, with Löwdin's projections of the states", "program": "our DFT code", "known_error": "In our tests on 61 crystals, our DFT code and VASP agreed within 0.05 eV on a centre and 1 point on a share nine times in ten, but another choice of orbitals often changes a share by 10 to 60% of itself, and typically moves a centre by 0.1 eV, or by 0.3 for an early metal's d and 0.7 for a metal's p."}, "notes": ["Our DFT code projects the states on free atoms' orbitals, made orthogonal by Löwdin's method, and our own script averages over energy, so counts and shares are approximate.", "A shell's centre is the mean energy of the middle 80% of its filled states, over all its element's atoms, and its marks are the means around their 10% and 90% points. Its count includes its share of the bonds, so a formally empty shell has one too.", "Energies are from the valence-band top, and states are counted down to −12 eV. A shell may have gaps between its marks, so its centre is a mean and needn't be a level. Weight in a distant band can pull a mark far out, and the centre too.", "The shares of the highest filled and the lowest empty state are means over any states that are degenerate with them. Those within 0.3 eV can differ, since a flatter band nearby can outweigh that state.", "The rest of the states lies in shells that aren't named, such as most elements' outer s, or in no orbital, as between the atoms. Most metals' empty p shells aren't projected on, so their neighbours' counts and shares take in part of that weight.", "These states are calculated without spin–orbit coupling, which would split Pt 5d.", "The remaining notes are on the crystal's structure and ground state.", "The gap in r²SCAN is typically 20 to 30% too narrow, by our tests.", "With spin–orbit coupling a gap in r²SCAN is usually too narrow, so it needn't be nearer the real one than the gap without."], "values": {"filled_shells": {"Pt 5d": {"electrons_per_atom": 8.8, "centre_eV": -2.03, "lower_mark_eV": -4.5, "upper_mark_eV": -1.0}, "H 1s": {"electrons_per_atom": 1.2, "centre_eV": -2.33, "lower_mark_eV": -5.6, "upper_mark_eV": -0.3}}, "shares_within_0.3_eV_of_the_valence_band_top_percent": {"H 1s": 94, "Pt 5d": 1, "the rest": 5}, "shares_within_0.3_eV_of_the_conduction_band_bottom_percent": {"H 1s": 68, "Pt 5d": 20, "the rest": 12}, "shares_of_the_highest_filled_state_percent": {"H 1s": 96, "the rest": 4}, "shares_of_the_lowest_empty_state_percent": {"H 1s": 68, "Pt 5d": 21, "the rest": 11}}, "structure": {"cell": {"a": 9.316, "b": 5.182, "c": 5.551, "beta": 125.01}, "sites": [["Na", "4i", 0.2465, 0, 0.7443], ["Pt", "2a", 0, 0, 0], ["H", "4i", 0.2068, 0, 0.2736], ["H", "4i", 0.4898, 0, 0.4246], ["H", "8j", 0.0383, 0.2222, 0.8357]], "relaxed_in": "r²SCAN", "starting_structure": "a calculated one from the Alexandria database"}, "ground_state": {"method": "r²SCAN", "program": "our DFT code", "energy_above_hull_meV_per_atom": 51, "magnetic_order": "none"}, "run_times": {"this_property": ["Our DFT code, r²SCAN single point with density of states (11 atoms, 7×7×7 k-mesh, 15×15×15 k-mesh for the density of states): 29 s on 16 vCPUs (Intel Xeon)."]}}